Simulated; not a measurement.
{"formula": "EuHfO3Cl", "space_group": "C2/m", "property": "magnetic ground state among collinear orders", "method": {"name": "r²SCAN", "program": "dft", "known_error": "On compounds whose moments are Eu's in our tests, it told rightly whether a magnet has a net moment or is an antiferromagnet in 40 of 65, gave a net moment to 25 of the 51 antiferromagnets, and gave moments to all 6 that have no magnetic order. Its competing phases and elements may have used any of our builds. Put on one zero, their energies agreed within 0.13 meV per atom in nine of ten, but about one magnetic run in fifty ended in another state."}, "notes": ["The moments are spins alone, and a site's is that within a sphere whose radius is about 0.4 of its atom's shortest bond.", "A label such as O2 counts that element's sites, in the structure's order.", "The values with spin–orbit coupling rest on a further run, with no atom moved and the spins started along c. All the others leave it out.", "r²SCAN puts Eu's filled 4f levels too high, which narrows the gap of a compound of divalent Eu or closes it, and its volume can be 5% too small. It also binds trivalent Eu too weakly, by about 0.6 eV for each Eu atom beyond its usual error, in our test against measurement.", "Beside the open 4f shell of trivalent Ce, Eu or Yb, the gap in r²SCAN usually opens at the 4f levels, and was 4 to 8 times too narrow in our tests on five oxides."], "caution": "Some of these results are doubtful; see the notes after them.", "structure": {"cell": {"a": 10.429, "b": 4.001, "c": 10.18, "beta": 108.22}, "sites": [["Eu", "4i", 0.2233, 0, 0.1965], ["Hf", "4i", 0.3833, 0, 0.5729], ["O", "4i", 0.1718, 0, 0.4313], ["O", "4i", 0.3483, 0, 0.7574], ["O", "4i", 0.4161, 0, 0.3749], ["Cl", "4i", 0.1134, 0, 0.8997]], "relaxed_in": "r²SCAN", "starting_structure": "a calculated one, made by putting other elements into a structure from the Materials Project or the Crystallography Open Database and relaxing it with the learned potential PET-OMat"}, "values": {"magnetic_order": "ferromagnetic", "kind_of_order_is_decided_in_this_method": false, "net_moment_μB_per_formula_unit": 6.0, "magnetisation_T": 0.69, "site_moments_μB": {"Eu": 5.94, "O2": -0.08, "Cl": -0.04}, "with_spin_orbit": {"sizes_of_spin_moments_μB": {"Eu": 5.91}, "net_spin_moment_μB_per_formula_unit": 5.98}, "without_it_on_the_same_k_points": {"sizes_of_spin_moments_μB": {"Eu": 5.94}, "net_spin_moment_μB_per_formula_unit": 6.0}, "list_of_orders": [{"order": "parallel spins", "energy_meV_per_magnetic_atom": 0}, {"order": "spins opposed in none of the Eu–Eu pairs at 4.00 Å, all at 4.66 Å, all at 5.10 Å and none at 6.35 Å", "energy_meV_per_magnetic_atom": 0.2}, {"order": "spins opposed in none of the Eu–Eu pairs at 4.00 Å, none at 4.66 Å, none at 5.10 Å and all at 6.35 Å", "energy_meV_per_magnetic_atom": 0.5}, {"order": "spins opposed in none of the Eu–Eu pairs at 4.00 Å, all at 4.66 Å, all at 5.10 Å and all at 6.35 Å", "energy_meV_per_magnetic_atom": 0.7}, {"order": "spins opposed in all of the Eu–Eu pairs at 4.00 Å, half at 4.66 Å, all at 5.10 Å and half at 6.35 Å", "energy_meV_per_magnetic_atom": 3.6}]}, "ground_state": {"method": "r²SCAN", "program": "dft", "energy_above_hull_meV_per_atom": 30}, "notes_on_the_results": {"notes": ["By their coarse meshes of k-points, the list's energies can be several meV off.", "Its Eu has a moment of about 6 μB, which marks it as trivalent, or nearly so. The real trivalent ion has no moment in its ground state, since its orbital moment, which is left out here, cancels its spin. r²SCAN also puts its one empty majority-spin 4f level at or just above the Fermi level, which closes any real gap or makes it far too narrow.", "The magnetic order is undecided, since the lowest states are too close to rank with confidence. One of them has opposed spins and no net moment, and the values are for another.", "This is the lowest state found from 12 collinear starts. The list's distances and energies, per Eu, are from rougher runs with fewer k-points, on the structure relaxed from parallel spins. With the full k-points, and relaxed only where that promised a gain, the best other state lies 0.2 meV per Eu higher. The gap depends on the order: in r²SCAN and on the same k-points, another state, with opposed spins and no net moment, has a gap that is 0.08 eV wider. In the rougher runs, an opposed order at +3.8 meV per Eu has a gap in r²SCAN that is 0.34 eV wider than parallel spins'. The list leaves out further states, from +1.1 up."]}}